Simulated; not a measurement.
{"formula": "LiFeCr4O8", "space_group": "F-43m", "property": "Bader charges", "method": {"name": "r²SCAN+U (U = 2.5 eV on Fe and 1 eV on Cr), with Bader's analysis of the density", "program": "our DFT code", "known_error": "In our tests on over 100 crystals, our DFT code's and VASP's mean charges of an element differed by 0.01 e in the median, and by about 0.3 e at most, in perchlorates, where our DFT code's match a calculation with all the electrons."}, "notes": ["A Bader charge is not an oxidation state: in a salt it's usually smaller, and in an alloy it also counts how the atoms share the space.", "Our own script averages the atoms' charges, and gives any maximum of the density on a bond between two like atoms of a non-metal or metalloid to those atoms.", "The remaining notes are on the crystal's structure and ground state.", "In our tests on oxides, the gap in r²SCAN with a U missed measured ones by 0.5 eV on average, and was about as often too wide as too narrow.", "r²SCAN+U can choose the wrong magnetic order, or give one to a crystal that really has none."], "caution": "The crystal's structure or ground state is in some doubt; see the notes after the results.", "structure": {"cell": {"a": 8.289}, "sites": [["Li", "4a", 0, 0, 0], ["Fe", "4c", 0.25, 0.25, 0.25], ["Cr", "16e", 0.6278, 0.6278, 0.6278], ["O", "16e", 0.3832, 0.3832, 0.3832], ["O", "16e", 0.8631, 0.8631, 0.8631]], "relaxed_in": "r²SCAN+U (U = 2.5 eV on Fe and 1 eV on Cr)", "starting_structure": "a calculated one, made by putting other elements into a structure from the Materials Project or the Crystallography Open Database and relaxing it with the learned potential PET-OMat"}, "values": {"mean_charges_e": {"Li": 0.9, "Fe": 1.85, "Cr": 1.85, "O": -1.27}, "mean_basin_volumes_Å3": {"Li": 3.1, "Fe": 9.8, "Cr": 7.6, "O": 12.4}}, "ground_state": {"method": "r²SCAN+U", "program": "our DFT code", "energy_above_hull_meV_per_atom": 0, "magnetic_order": "ferrimagnetic", "kind_of_order_is_decided_in_this_method": false}, "notes_on_the_results": {"notes": ["The remaining notes are on the crystal's structure and ground state.", "The magnetic order is undecided, since the lowest states are too close to rank with confidence.", "In its magnetic order, a distortion strains the crystal by up to 0.9% and shifts atoms by up to 0.01 Å, which is averaged out in the structure that is given."]}, "run_times": {"this_property": ["Our DFT code, r²SCAN+U single point with Bader charges (14 atoms, 7×7×7 k-mesh, spin-polarised): 2.0 min on 4 vCPUs (Intel Xeon)."]}}